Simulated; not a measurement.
{"formula": "LaGeBO5", "space_group": "P3_1", "property": "dielectric response", "method": {"name": "r²SCAN perturbation theory, at 0 K", "program": "dft", "known_error": "In our tests against measurements, in r²SCAN, electronic permittivities of main-group and closed-shell compounds were typically 4% too high (65 crystals), and static ones under 20 were 4% off (85, mostly measured at room temperature)."}, "notes": ["The indices and the reflectance, at normal incidence, hold well below the gap and above the vibrations, and the polarisability is by Clausius and Mossotti's relation. A single permittivity is a mean over directions, and the single index and the reflectance follow from the mean electronic permittivity. The principal indices are listed lowest first, and the birefringence is their spread.", "Tensors have x along a and y in the plane of a and b, and a Born tensor is that of the atom at its site's listed position, with a row for each direction of the field. An element's sites are numbered in the structure's order.", "The listed frequencies are harmonic, at Γ and transverse, with each degenerate set given once. Stability away from Γ wasn't calculated.", "The static permittivity is for a cell that keeps its shape, so it leaves out any part from a piezoelectric strain.", "The remaining notes are on the crystal's structure and ground state.", "The gap in r²SCAN is typically 20 to 30% too narrow, by our tests."], "values": {"static_permittivity": 11.5, "electronic_permittivity": 3.45, "ionic_permittivity": 8.0, "refractive_index": 1.86, "principal_refractive_indices": [1.848, 1.848, 1.879], "birefringence": 0.031, "reflectance_below_the_gap": 0.09, "electronic_polarisability_Å3_per_formula_unit": 10.5, "static_permittivity_tensor": [[11.3, 0, 0], [0, 11.3, 0], [0, 0, 11.8]], "electronic_permittivity_tensor": [[3.41, 0, 0], [0, 3.41, 0], [0, 0, 3.53]], "born_charges_e": [{"site": "La", "mean": 4.2, "tensor": [[4.53, 0.33, -0.04], [0.36, 4.0, -0.17], [-0.22, -0.29, 4.06]]}, {"site": "Ge", "mean": 3.29, "tensor": [[3.26, 0.05, 0.02], [0, 3.0, -0.16], [0.08, -0.11, 3.6]]}, {"site": "B", "mean": 2.58, "tensor": [[2.55, 0.1, 0], [0.11, 2.71, 0.18], [0.12, 0.19, 2.49]]}, {"site": "O1", "mean": -1.91, "tensor": [[-1.46, 0.33, -0.02], [0.37, -1.95, -0.56], [-0.03, -0.6, -2.32]]}, {"site": "O2", "mean": -2.06, "tensor": [[-1.3, -0.38, -0.08], [-0.41, -2.72, -0.18], [-0.08, -0.14, -2.17]]}, {"site": "O3", "mean": -2.01, "tensor": [[-2.17, 0.38, 0.37], [0.26, -2.12, -0.15], [0.32, -0.28, -1.74]]}, {"site": "O4", "mean": -2.0, "tensor": [[-2.59, 0.17, 0.08], [0.3, -1.67, -0.17], [0.17, -0.13, -1.73]]}, {"site": "O5", "mean": -2.08, "tensor": [[-1.32, 0.38, 0.09], [0.38, -2.73, -0.16], [0.06, -0.08, -2.2]]}], "infrared_active_frequencies_cm-1": [87, 90, 92, 107, 115, 121, 145, 160, 169, 177, 180, 201, 212, 229, 253, 267, 293, 295, 302, 318, 329, 360, 378, 381, 414, 449, 495, 502, 547, 614, 627, 693, 721, 730, 772, 789, 795, 814, 841, 854, 860, 914, 942, 977, 999, 1101], "permittivity_that_each_adds": [0.15, 0.04, 0.0, 0.12, 0.18, 0.13, 0.08, 2.22, 1.47, 0.01, 0.46, 0.03, 0.01, 0.02, 0.19, 0.0, 0.67, 0.0, 0.01, 0.08, 0.22, 0.25, 0.14, 0.09, 0.14, 0.0, 0.03, 0.03, 0.02, 0.04, 0.01, 0.09, 0.33, 0.07, 0.12, 0.06, 0.03, 0.03, 0.02, 0.01, 0.01, 0.08, 0.15, 0.16, 0.02, 0.01], "other_optical_frequencies_cm-1": [], "highest_polar_longitudinal_frequency_cm-1": 1104}, "measured": ["Measured on LaBGeO5 (phase not stated): refractive index 1.8391 (single crystal, at 1152.4 nm, along c, 296 K, undoped).", "Measured on LaBGeO5 (phase not stated): refractive index 1.8504 (single crystal, at 404.7 nm, in the basal plane, 296 K, undoped).", "Measured on LaBGeO5 (phase not stated): refractive index 1.8201 (single crystal, at 589.3 nm, in the basal plane, 296 K, undoped)."], "structure": {"cell": {"a": 7.016, "c": 6.866}, "sites": [["La", "3a", 0.0017, 0.412, 0], ["Ge", "3a", 0.4207, 0.006, 0.167], ["B", "3a", 0.0144, 0.8992, 0.9736], ["O", "3a", 0.0137, 0.0571, 0.11], ["O", "3a", 0.1394, 0.6126, 0.6728], ["O", "3a", 0.1549, 0.3479, 0.3452], ["O", "3a", 0.3266, 0.1419, 0.3257], ["O", "3a", 0.5478, 0.3897, 0.6564]], "relaxed_in": "r²SCAN", "starting_structure": "a measured one from the Crystallography Open Database"}, "ground_state": {"method": "r²SCAN", "program": "dft", "energy_above_hull_meV_per_atom": 0, "magnetic_order": "none"}, "notes_on_the_results": {"notes": ["Of the 8.00 that the ions add to the mean permittivity, 2.22 comes from the vibration at 160 cm⁻¹ (kinetic energy 57% O and 34% La), 1.47 from that at 169 cm⁻¹ (48% La, 34% O and 17% Ge) and 0.67 from that at 293 cm⁻¹ (63% O and 32% Ge). The lowest vibration that adds 0.1 or more is at 87 cm⁻¹ (71% La and 21% O), and adds 0.15. The polar vibrations' mean frequency, weighted by what each adds and taken over inverse squares, is 184 cm⁻¹.", "The lowest optical vibration's kinetic energy is 71% La and 21% O, and the highest one's 55% B and 44% O."]}, "run_times": {"this_property": ["r²SCAN DFPT Γ-point phonons, permittivity and Born charges with their ground state (24 atoms, 4×4×4 k-mesh, further k-points of its own for the field's response): 65 s on 16 vCPUs (AMD EPYC)."]}}